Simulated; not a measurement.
{"formula": "InSiTe", "space_group": "R-3m", "property": "point defect", "of": {"defect": "Br on Te's site"}, "method": {"name": "r²SCAN+rVV10 supercell at one k-point, searched from several starting structures in PBEsol, corrected for its size, and set against HSE06's band edges", "program": "VASP 6.6.1, with our DFT code for the band edges and the permittivity, and pydefect 0.10.1 for the correction"}, "notes": ["Charges from +1 to −1 were calculated, in a supercell of 48 atoms whose images lie 10.9 Å apart. There, at one mean-value k-point, away from Γ, VASP relaxed eleven defect structures with PBEsol, and then, with r²SCAN+rVV10, the best at each charge that the defect held. A relaxation stops, often at its first step in the second functional, once it is predicted to gain under 4 meV more in the first or 8 meV in the second, and that gain is counted. One that runs out of steps may have up to 50 meV left. The size correction (after Kumagai and Oba) uses a static permittivity of 9.0 to 12.2 by axis.", "The remaining notes are on the crystal's structure and ground state.", "Without spin–orbit coupling, a narrow gap in r²SCAN+rVV10 of a compound of Sb, Te, Hg or Tl can be too wide as well as too narrow.", "With spin–orbit coupling a gap in r²SCAN+rVV10 is usually too narrow, so it needn't be nearer the real one than the gap without."], "caution": "Some of these results are doubtful; see the notes after them.", "structure": {"cell": {"a": 4.104, "c": 36.788}, "sites": [["In", "6c", 0, 0, 0.2463], ["Si", "6c", 0, 0, 0.1761], ["Te", "6c", 0, 0, 0.3799]], "relaxed_in": "r²SCAN+rVV10", "starting_structure": "a guess, made by putting other elements into a structure that a learned potential had relaxed, and scaling its cell"}, "values": {"host_band_gap_eV": 0.9, "stable_charges": [1, -1], "further_charges_may_be_stable": true, "transition_levels": [{"charges": "+1/-1", "above_valence_band_eV": 0.79, "below_conduction_band_eV": 0.11}], "formation_energy_with_fermi_level_at_valence_band_top_eV": {"+1": 0.01, "-1": 1.6}, "formation_energy_with_fermi_level_in_mid_gap_eV": 0.47, "growth_for_these_energies": {"favours_the_defect": "most", "chemical_potentials_from_elements_at_0_K_eV": {"Br": -1.48, "Te": -0.88}, "in_equilibrium_with": ["the phases into which the crystal would decompose, in its place", "solid InTe (structure by analogy)", "solid InBr from the Materials Project"]}}, "ground_state": {"method": "r²SCAN+rVV10", "program": "our DFT code", "energy_above_hull_meV_per_atom": 100, "magnetic_order": "none"}, "notes_on_the_results": {"notes": ["Aligned by the mean electrostatic potential, HSE06's valence-band top lies 0.18 eV below r²SCAN+rVV10's, and its conduction-band bottom 0.12 eV above r²SCAN+rVV10's, whose gap is 0.60 eV with the supercell's settings. These values leave out spin–orbit coupling, which narrows the ground state's gap by 0.11 eV. Unless it is said below, a deep level stays put while those edges move, so its depth changes by that edge's shift.", "The level (+1/−1) takes more than one electron at once, but there the charge 0 lies 0.09 eV higher by a hydrogen-like estimate, so near that a negative U isn't shown.", "At a charge of +1, it has 3 In at 2.80 Å, where Te had 3 In at 2.80 Å, and lies 0.4 Å off the site. At a charge of −1, it has 3 In at 2.72 to 3.18 Å, where Te had 3 In at 2.80 Å, and lies 0.7 Å off the site.", "These energies put the crystal 100 meV per atom above its competing phases of other formulas, so it is taken as level with them, which narrows the chemical potentials' range or fixes them.", "Br₂ is taken as no richer than at 1000 K and 1 bar, and all else is at 0 K. No growth is in equilibrium with so unstable a crystal. Its own atoms' chemical potentials are on average 0.10 eV higher than those that are used, and one element's may be many times that, which would shift the formation energies, but not the levels.", "The level (+1/−1) lies so near the conduction-band bottom that the charge −1 may not be stable. Only the nearest neighbours are listed, so longer bonds may be left out.", "The remaining notes are on the crystal's structure and ground state.", "The crystal's relaxation moved far from the starting structure."], "on_the_method": {"known_error": "Twenty donors' levels were 0.15 eV from measured ones on average, but the seven deeper than 0.1 eV were 0.4 off and the worst 1.4; formation energies were 0.5 eV off for Schottky and Frenkel pairs, nearly all in halides, and a like calculation of neutral oxygen vacancies was 0.8 eV off."}}, "run_times": {"this_property": ["Our DFT code, r²SCAN single point, 2 runs (6 atoms): 5 s (256 k-points) and 7 s (64 k-points) on 4 vCPUs (AMD EPYC).", "Our DFT code, r²SCAN single point with band energies, 2 runs (6 atoms, 128 k-points): 5 s (bands at 3 k-points) and 8 s (bands at 89 k-points) on 4 vCPUs (AMD EPYC).", "Our DFT code, HSE06 single point with band energies (6 atoms, 100 k-points, bands at 1 k-point): 41 s on 16 vCPUs (AMD EPYC).", "Our DFT code, r²SCAN single point with band energies (6 atoms, 98 k-points, bands at 4 k-points): 6 s on 4 vCPUs (AMD EPYC).", "Our DFT code, r²SCAN DFPT Γ-point phonons, permittivity and Born charges with their ground state (6 atoms, 256 k-points, further k-points of its own for the field's response): 70 s on 16 vCPUs (AMD EPYC).", "pydefect, finite-size charge corrections, 11 runs: 2 to 4 s each on 4 vCPUs, summing to 31 s.", "Its runs, timed or not, include those on the perfect crystal, and any on an element, but not those behind its hull of competing phases."]}}